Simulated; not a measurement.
{"formula": "Fe3Al2Si", "space_group": "P6_3/mmc", "property": "optical response and colour of a metal", "method": {"name": "r²SCAN", "program": "dft", "known_error": "In our tests on 21 metals, its reflectance near 633 nm missed the measured one by 4 percentage points in the median, but by 19 to 28 in copper, TiN and AuAl₂, and in an earlier test by 38 in VN."}, "notes": ["The spectrum is that of independent particles, without local fields or spin–orbit coupling. The free electrons' damping isn't calculated, but taken as 0.1 eV. The transitions between bands are smeared by 0.1 eV, and their lifetimes, which would smooth peaks and dips, are left out.", "A reflectance is a flat surface's at normal incidence, and the colour is that of its mirror reflection in daylight. They and ε are means over polarisations. The film is free-standing and has that mean ε, and the sunlight is AM1.5G. The sphere is far smaller than the wavelength, and a value for a range is a mean over photon energy. The dip is the lowest clear local minimum from 390 to 750 nm, and its place is only rough.", "These are the figures of the magnetic order that is given, and can change much with that order. The plasma energy and colour can be far off if the moments are false.", "The lowest plasmon is taken as the first energy at which ε₁ rises through zero with an ε₂ under 2, or under 5 if that zero is sharp. The strongest peak of energy loss can lie far higher. Over 8 eV ε₁ often grazes zero, so the plasmon can be many eV wide, and another zero could have counted. Its energy hasn't been tested against measurement.", "The remaining notes are on the crystal's structure and ground state.", "r²SCAN can give a metal moments that are too large, or that the real one lacks, and can choose the wrong order."], "values": {"unscreened_plasma_energy_of_free_electrons_eV": 2.06, "polarisation_of_plasmon_and_onset": "none, as they are those of the mean ε", "lowest_plasmon_eV": 19.63, "interband_onset_eV": null, "reflectance_percent": {"450 nm": 55, "550 nm": 52, "633 nm": 52, "650 nm": 52}, "permittivity_at_633_nm": {"ε1": 6.1, "ε2": 23}, "dip_in_reflectance": {"wavelength_nm": 610, "reflectance_percent": 50}, "interband_ε2": {"0.5 eV": 49, "0.75 eV": 36, "1 eV": 35, "1.25 eV": 32, "1.5 eV": 25, "2 eV": 22, "3 eV": 16, "5 eV": 14}, "colour_CIELAB": {"L*": 77, "a*": 0, "b*": -2, "C*": 2}, "sunlight_absorbed_by_an_opaque_piece_percent": 46, "daylight_through_a_10_nm_film_percent": 19, "width_of_hyperbolic_range_eV": 0.0, "absorption_of_a_small_sphere_in_water_um2_per_um3": {"400 to 700 nm": 11, "700 to 1350 nm": 4.2}, "mean_interband_ε2_from_800_to_2500_nm": 34}, "structure": {"cell": {"a": 4.834, "c": 7.405}, "sites": [["Fe", "6h", 0.1704, 0.3408, 0.25], ["Al", "4f", "1/3", "2/3", 0.5635], ["Si", "2a", 0, 0, 0]], "relaxed_in": "r²SCAN", "starting_structure": "a calculated one from the Alexandria database"}, "ground_state": {"method": "r²SCAN", "program": "dft", "energy_above_hull_meV_per_atom": 0, "magnetic_order": "antiferromagnetic"}, "notes_on_the_results": {"notes": ["The free electrons' plasma energy is 2.06 eV (2.0 across c and 2.1 along c). The mean ε₁ first rises through zero at 0.24 eV, but with an ε₂ of 70 that is too damped to count as a plasmon. The lowest zero that is sharp, or has little loss, is the plasmon at 19.63 eV.", "The mean ε₂ of the transitions between bands is already over 1 at 0.3 eV, the lowest energy that is looked at, so no onset is given. A clear window, in which it stays under 1 just above the plasmon, is looked for only where the plasmon lies under 5 eV.", "At 633 nm, by axis, ε is 7.9 + 18i across c and 2.5 + 32i along c. Depending on the polarisation, it reflects 47% across c and 60% along c, a contrast of 12 points by the unrounded values.", "The absorption of a small sphere of it in water has no strong, clear peak between 0.5 and 5 eV, but rises to 36 μm² per μm³ by 5 eV. The sphere's plasmon needs ε₁ near −3.5 and a small ε₂.", "From 2.59 eV to 4.99 eV, ε₁ is negative for one polarisation and positive for another. But to count as hyperbolic it has to be larger in size than ε₂ in both, and no such range is 0.05 eV wide. Within that stretch it comes nearest at 3.29 eV, where ε is 3.4 + 12i across c and −3.9 + 12i along c."]}, "run_times": {"this_property": ["r²SCAN single point with independent-particle optics (12 atoms, 700 k-points, 137 bands, k·p interpolation between the k-points, spin-polarised): 64 s on 16 vCPUs (AMD EPYC)."]}}